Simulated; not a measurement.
{"film": "TiSi2", "face": "C49-TiSi₂(021)", "precursor": "Ti(CH3)2Cp2", "co_reactants": ["SiH4"], "abbreviations": {"CpH": "cyclopentadiene, C5H6", "Cp": "cyclopentadienyl, C5H5"}, "about": "A calculated cycle of thermal atomic layer deposition (ALD), in growth on one face of the film itself, so it says nothing of nucleation on another material. Its values are calculated, and use a measurement only where they say so. The precursor and the process may never have been tried, and volatility wasn't calculated. * marks an adsorbed species, (g) a gas and (s) a solid. Formulas show which atoms are joined, and no multiple bonds.", "caveat": "In rev-vdW-DF2's tests of this slab with Cl, CO and an adatom, a finer k-mesh than the energies' moved an energy of adsorption by up to 0.010 eV (0.7%), a wider cell (where the site was the same) by 0.01 eV (0.8%), and more held layers by 0.04 eV (3.3%), where the percentages are of those energies' mean size. By rev-vdW-DF2's static energies this ending would take up more Si even at the film's Si-poor limit, so a lone fragment here binds to a face that would probably be partly covered. The solid TiSi2 of a cycle's reactions is the usual form, against which this one's static energy is -0.015 eV an atom in rev-vdW-DF2. The film is taken to be this form of the crystal, though it may grow in another, or be amorphous.", "series": ["Thermal ALD on C49-TiSi₂(021) with SiH4, in which the metal's precursor changes", "Thermal ALD on C49-TiSi₂(021) from Ti(CH3)2Cp2, in which the co-reactant changes", "Thermal ALD from Ti(CH3)2Cp2 and SiH4, in which the film or its face changes"], "conditions": "Ti(CH3)2Cp2 at 10 Pa for 2 s, then SiH4 at 100 Pa for 10 s, each followed by 5 s in vacuum.", "method": {"slab": "The slab was cut from the crystal at rev-vdW-DF2's lattice (a = 3.537, b = 13.585, c = 3.572 Å), and is 8.6 Å thick, with its lowest 56% of atoms held and Si outermost. In rev-vdW-DF2 it had the lowest surface energy, by only 0.1%, of 34 endings of 9 low-index faces that aren't polar, each in its smallest cell, at chemical potentials midway between those of the film's equilibria with its two neighbouring solids.", "dft": "Plane-wave PAW DFT in our DFT code. Each adsorbed fragment and each step was calculated alone on a slab about 11 to 14 Å wide. Learned potentials proposed poses and paths, and rev-vdW-DF2 gave the structures and the adsorbates' harmonic vibrations. r²SCAN+rVV10, optB88-vdW and RPBE are single points on those. optB88-vdW is close kin to rev-vdW-DF2, so their agreement shows little. RPBE has no dispersion, and can leave a molecule unbound on those structures, which acts as a false barrier to its landing, so its kinetics means little for bulky precursors.", "network": "The steps were listed by rule: the loss of each ligand, the scissions of small fragments, chosen transfers of H and of ligands, and the ways to volatile products. A step outside that list may be faster. A metal complex or silane that any of our cycles doses is taken only in the pose in which it lands, even where a step makes it on the face. Some have a form that is lower by 0.2 to about 2 eV, so such a step can be far too slow. A larger ligand breaks down only by the one or two routes that a rough search with the learned potential PET-MAD found easiest, and takes H in one order. That choice matters: for one Ru precursor, adding other cycles' carbon fragments cut the growth 7 to 600 times, and the precursor's own deposition thousands of times.", "rates": "Harmonic transition-state theory, on the adsorbates' own modes less a saddle's lowest, with those under 50 cm⁻¹ raised to that, and ideal gases with their full entropy. There's no tunnelling, and equivalent paths count once. Diffusion and a molecule's landing in its adsorbed state are assumed to have no barrier. An atom joins or leaves a solid, with no barrier, as a bare adatom. On a flat face a lone one usually lies well above the solid, so the last ligand may leave more easily at a real step or island. A metal atom can also do so with one of the face's O, as at a kink, and in a further run with one halogen. Either can give etching, which may or may not be real. Where DFT's layers of a compound film's own elements, or of Al or Zn, gather into islands, atoms also pass straight between those and the solids, which can speed etching as well as growth, though a step's values are a lone adatom's. Other atoms first have to leave theirs.", "simulation": "Our own mean-field rate equations, with 15 sites a nm² and nothing fitted to measurements, ran from the clean face for up to 100 cycles. Residues can go on building up for thousands, so even a growth that isn't marked as still changing may later fall, or stop. By-products never return, one with a metal, Si or B but no C or H leaves no faster than its vapour pressure in that functional allows (where it isn't also a reactant, and the calculated solids and 100 Pa of O2 can make it up; RPBE's is often many powers of ten above the others', and can give false etching), and the face keeps its structure. In a cycle, residues stay on top and block the face, and a solid that their chemical potentials favour is only noted. The precursor was also run by itself, on the steps that all its cycles on this face share, and once more with its metal's carbides, nitrides, oxides and phosphides free to grow and one atomic layer of the film within reach. Any carbon of its own can also become graphite, with no barrier, in a third such run, and in no other. In those three its own O, and its N except on a nitride, are crowded as its other fragments are. No other solid has a surface of its own, so the model can miss the growth of an oxide that ends a real window. The cycles ended sooner only where they repeated exactly, or were very slow to integrate. Any others are marked as still changing if their deposit varied by over 5% plus 0.005 atoms a nm² in the last 30, unless they swing. A swing's mean can depend on the time steps. The metal and each calculated compound of the film's two elements can grow, with no barrier to nucleation or to mixing, though a bare metal atom reaches a compound only through its pure solid, and one atomic layer of the earlier film can react in each cycle, or in the whole of a reactant's run by itself. Many windows rest on that depth. Si or B that nothing takes up stays adsorbed, so its dose limits itself by assumption. Bare foreign adatoms that are under 1e-20 a site name no solid, unless the face also holds islands of them, or bare carbon chains.", "crowding": "A fragment's binding weakens as in DFT's layers of it, or of one with the same two or more atoms other than H, and steeply beyond the densest, which a small cell can make too sharp for a large ligand. Any other, and NH3, is raised by the layer's spreading pressure times its van der Waals footprint, and if it's volatile by at most its binding. Any attraction in DFT's layers is left out, unless single atoms gather into islands. A gas with a calculated vapour pressure counts as volatile above 1e-4 Pa, a sharp switch that can itself start or stop the growth. Only this cycle's own layers lend their curves, so another cycle on this face may crowd the same fragment differently. A molecule that may lie on top of the layer takes almost no room, so one that evaporates slowly can pile up past a layer. A metal complex's saddle is raised as its reactants are, and any other by the mean of its two sides. There are no hydrogen bonds between unlike species, so NH3 and H2O are hindered too much. In 5678 of our rev-vdW-DF2 calculations of a fragment or a saddle in a layer of another, made after this rule was chosen, the mean rise was 0.52 eV, and 0.80 eV by this rule, whose mean error was 0.50 eV (77% of the rises' mean size). 40% of those layers were of O, CO, Cl or F, and 75% on pure metals. A full layer can jam, since a step's products need their whole size in it, which can give a false lack of growth. Growth can be very sensitive to those sizes: making one residue 7% smaller cut one cycle's a hundredfold, and giving fragments that differ only in H their own sizes, in place of one, moved some onsets by over 200 K, in several functionals alike. The model also assumes that H crowds only H, that bare metal atoms crowd only each other, that a co-reactant's own O, N, halogen, Si, B, Al or Zn species crowd only each other (but for O beside a halide or oxide precursor), and that all the rest crowd each other. In DFT's layers those groups do crowd each other. The assumption stands in for a real layer's defects and for reactions on top of it, so the groups' amounts can add up to more than a real face holds. One further run has a single group. Where a layer was calculated in two cells, and its lone fragment binds more strongly in the wider one than in the narrower, that gain is left out, as is any smaller repulsion."}, "checks_against_measurements": ["This model missed our pass mark against published processes (70% of each outcome right, and temperatures within 50 K, better than guessing their median and 75% in order). So did an earlier version, whose cases guided its changes. It ran at its own doses, on flat faces, and is fitted to no case, but wasn't built blind to any. Growth counted, self-limited or not, at any temperature that the paper tried, unless one foreign solid stayed favoured. The figures are rev-vdW-DF2's. Its new cases are too few for a pass. Of 6 processes that grew the metal, it grew it in 3, but all of those are just old cases with one more dose. In 6 that grew an oxide or a nitride, it grew no metal, but nothing else either. For 7 precursors, its temperatures of decomposition were a mean 219 K from the published ones (42% of the absolute temperature; +162 K with its sign), or 120 K (23%; +40 K) if their carbon can become graphite, against 85 K for guessing their median. Many of the published ones are only upper bounds, and one is disputed. On the old cases, which are no test of the changes, it grew the metal in 19 of the 24 that did (RPBE in 4, and rev-vdW-DF2 in 2 if every adsorbate crowds every other), and wrongly in 3 of the 11 that didn't. It was off by 78 K (16%; +58 K) in 18 lowest reported temperatures of growth, against 47 K for guessing, and by 267 K (50%; +255 K) in 8 of decomposition, or 126 K (24%; +37 K) with graphite, against 86 K. Temperatures outside 50 to 650 °C count as those ends, and without graphite 9 of the 15 precursors didn't decompose below 650 °C. Most of the processes that grew the metal burn the ligands of Ru, Rh or Ir, and none confirms the model's growth from a chloride, or of a silicide or an aluminide.", "The model also missed our pass mark on published processes for Co, Cu, Ni, Pt, W and four nitrides, with no silicide or aluminide among them. They were listed beforehand, but the model was then changed after runs on closely related cycles, and a few weren't calculated. In rev-vdW-DF2 it grew the metal in 13 of 15 that did (7 if every adsorbate crowds every other, and 4 in RPBE), though two of those were only a Cu precursor's own decomposition. The count stayed at 13 until more of nitrogen's steps were added, which made it 14, but that came after these results had been seen, so the gain is no test. It grew the metal in just 2 of 12 more that had been set aside as poorer tests. It grew a conducting nitride in 2 of 10 that did, and only from 450 °C. Of 28 that gave an oxide, another nitride or nothing, it wrongly grew the conductor in 11 (4 with that crowding), and nothing in 14. With O₂ or O₃ as the only co-reactant, all 12 processes of Co, Cu, Ni and W really gave oxides, but it gave the metal in 7. It was off by a mean 122 K (23% of the absolute temperature; +89 K with its sign) in 11 lowest reported temperatures of growth, most of all on the nitrides, against 79 K for guessing their median. In 11 temperatures of decomposition, many only bounds and none on Cu or Ni, it was off by 264 K (51%; +264 K), or 135 K (26%; +84 K) with graphite, against 66 K. Those figures count as 650 °C the 2 that didn't grow below that, and the 7 that didn't decompose (1 with graphite).", "Against the tabulated enthalpies of 26 whole reactions of 12 precursors (halides, carbonyls and RuO₄), for each molecule of precursor, the mean absolute error was 1.57 eV (47% of the mean size) in rev-vdW-DF2, 1.59 (47%) in r²SCAN+rVV10, 1.94 (57%) in optB88-vdW and 1.76 (52%) in RPBE. Every one was too far uphill in every method, so the methods' spread doesn't show this error. VASP repeated three of them in all but RPBE, and was a further 0.05 to 0.36 eV uphill (2% to 13% of the error). In rev-vdW-DF2, 93 differences between them of over 0.3 eV (5.1 on average) were 15% off, and 95% had the right sign. So rev-vdW-DF2 missed our pass mark (0.5 eV and 15%). For 3 that burn two precursors' ligands, the mean absolute error was 5.53 eV (8.9% of the mean size) in rev-vdW-DF2, 4.46 (7.1%) in r²SCAN+rVV10, 5.67 (9.1%) in optB88-vdW and 4.88 (7.8%) in RPBE. So rev-vdW-DF2 missed our pass mark (the same).", "Against 15 barriers of small molecules on Ru, Rh, Ir and NiAl, derived from measurements (three are those of functionals that match molecular beams, one of them RPBE), the mean absolute error was 0.41 eV (46% of the mean size) in rev-vdW-DF2, 0.50 (55%) in r²SCAN+rVV10, 0.35 (39%) in optB88-vdW and 0.16 (18%) in RPBE. On average rev-vdW-DF2 put the 7 from the gas 0.56 eV (77%) too low, the 5 splittings on the surface 0.29 eV (31%) too low and the 3 recombinations 0.28 eV (22%) too high. In rev-vdW-DF2, 29 differences between them of over 0.2 eV (0.87 on average) were 58% off, and 86% had the right sign. So rev-vdW-DF2 missed our pass mark (0.2 eV and 25%, with differences under 50% off and 85% right in sign). RPBE met it. Trends between faces are barely tested. No measured case had a halogen, a precursor or a large ligand, or was on Mo or a silicide.", "Against 9 binding energies of H, O and small molecules on Ru, Rh and Ir, derived from measurements, the mean absolute error was 0.33 eV (29% of the mean size) in rev-vdW-DF2, 0.49 (43%) in r²SCAN+rVV10, 0.33 (29%) in optB88-vdW and 0.29 (25%) in RPBE. In rev-vdW-DF2, all of them were too strong. RPBE's error is mostly that of NH₃ and two alkanes, which it binds too weakly or not at all. In rev-vdW-DF2, 7 differences between them of over 0.2 eV (0.61 on average) were 25% off, and 100% had the right sign. So rev-vdW-DF2 missed our pass mark (0.2 eV and 25%, with differences under 50% off and 85% right in sign). Trends between faces are barely tested. No measured case had a halogen, a precursor or a large ligand, or was on Mo or a compound."], "this_network": {"fragments": 80, "steps": {"with a saddle": 107, "with no saddle on their lowest proposed path": 2, "with an estimated top": 3}, "layers": 12}, "how_steps_are_given": "Each functional's list is the reaction energy and the barrier (electronic, in eV), and log10 of the rate constant per second at 200, 300 and 400 °C. All are for the bare face, and count from reactants that lie apart, so crowding changes them. A rate is the constant times each reactant's coverage, and a landing's is for one site at its dose's pressure. The bonds and the prefactor are rev-vdW-DF2's, and the prefactor goes with the electronic barrier at 300 °C. The lists of fastest steps rank only scissions, chosen transfers and desorption, and not additions or most other reverse steps, which may be faster.", "cycle": {"simulation": "rev-vdW-DF2's at 400 °C", "outcome": "no growth of TiSi2, with solid SiC favoured", "route": "A closed route for one unit of film, which doesn't run at any useful rate. It's pieced together from the commonest steps in any of that simulation's cycles, with a preference for taking up a co-reactant and for ordinary by-products.", "net": {"reaction": "Ti(CH3)2Cp2(g) + 2 SiH4(g) → TiSi2(s) + 6 C2H4(g)", "electronic energy, and free energy at 200, 300 and 400 °C with each gas at 1 bar, in eV": {"rev-vdW-DF2": [0.59, -1.46, -1.96, -2.45], "r²SCAN+rVV10": [0.92, -1.13, -1.63, -2.12], "optB88-vdW": [0.92, -1.13, -1.63, -2.12], "RPBE": [-0.34, -2.39, -2.89, -3.38]}, "agreement": "The functionals agree on the sign at 300 °C, where they differ by up to 1.26 eV, or 62% of its mean size.", "by_other_methods": {"about": "Enthalpy at 298 K, partly from measurement. The gases and the solid's free atoms are in each method, in Gaussians, with rev-vdW-DF2's vibrations. The atoms condense by their elements' measured enthalpies of sublimation (CRC Handbook, 2000), and a compound forms from its elements in rev-vdW-DF2. It has no spin–orbit coupling, whose lowering of a heavy atom would put deposition further downhill. No rate or simulation uses it. Against the tabulated enthalpies of 12 reductions of gaseous halides and oxides by H₂, the mean absolute error was 0.46 eV (20% of the mean size) in ωB97M-V, 0.55 (23%) in ωB97M(2) and 0.35 (15%) in CCSD(T). So ωB97M-V missed our pass mark (0.5 eV and 15%). On the 26 reactions by which the slabs' methods were checked, the mean absolute error was 0.72 eV (21% of the mean size) in ωB97M-V, 0.85 (25%) in ωB97M(2) and 0.32 (9.4%) in CCSD(T). On the 3 that burn ligands, the mean absolute error was 1.68 eV (2.7% of the mean size) in ωB97M-V, 1.68 (2.7%) in ωB97M(2) and 0.32 (2.1%) in CCSD(T) (on the 1 that gave a value). No scored case had Rh or Ir.", "enthalpy_at_25_°C_eV": {"CCSD(T)": 0.49, "ωB97M-V": 0.19, "ωB97M(2)": 0.68}}}, "doses": [{"dose": "Ti(CH3)2Cp2", "sum": "Ti(CH3)2Cp2(g) + 26 C* → Ti(Cp)* + 11 CHCC*", "steps": [{"step": "Ti(CH3)2Cp2(g) → Ti(CH3)2Cp2*", "rev-vdW-DF2": [-1.26, 0.0, 3.7, 3.7, 3.7], "r²SCAN+rVV10": [-1.41, 0.0, 3.7, 3.7, 3.7], "optB88-vdW": [-1.31, 0.0, 3.7, 3.7, 3.7], "RPBE": [0.0, 0.0, -2.2, -2.0, -1.8]}, {"step": "Ti(CH3)2Cp2* → Ti(CH3)Cp2* + CH3*", "note": "Its top isn't a converged saddle, but is held where a learned potential's was.", "rev-vdW-DF2": [-0.61, 0.3, 8.4, 9.0, 9.4], "r²SCAN+rVV10": [-0.84, 0.33, 8.1, 8.7, 9.2], "optB88-vdW": [-0.54, 0.3, 8.4, 9.0, 9.4], "RPBE": [-0.62, 0.7, 4.2, 5.5, 6.5], "log10_prefactor": 11.7}, {"step": "Ti(CH3)Cp2* → TiCp2* + CH3*", "note": "Its lowest proposed path had no saddle. Any further barrier is the height of a pose on that path over the lowest one.", "rev-vdW-DF2": [-1.31, 0.0, 13.0, 13.1, 13.1], "r²SCAN+rVV10": [-1.25, 0.0, 13.0, 13.1, 13.1], "optB88-vdW": [-1.26, 0.0, 13.0, 13.1, 13.1], "RPBE": [-0.68, 0.04, 11.6, 11.7, 11.8], "log10_prefactor": 13.1}, {"step": "TiCp2* → Ti(cyclo[CCHCHCHCH])(Cp)* + H*", "rev-vdW-DF2": [-1.11, 0.25, 11.6, 11.9, 12.0], "r²SCAN+rVV10": [-1.15, 0.25, 11.6, 11.8, 12.0], "optB88-vdW": [-1.01, 0.3, 11.1, 11.4, 11.7], "RPBE": [-0.92, 0.35, 10.6, 11.0, 11.3], "bonds_at_the_saddle": "C–H 1.48 Å", "log10_prefactor": 14.1}, {"step": "Ti(cyclo[CCHCHCHCH])(Cp)* → Ti(Cp)* + cyclo[CCHCHCHCH]*", "rev-vdW-DF2": [0.23, 1.17, 1.3, 3.3, 4.8], "r²SCAN+rVV10": [0.23, 1.14, 1.6, 3.6, 5.0], "optB88-vdW": [0.37, 1.07, 2.2, 4.2, 5.5], "RPBE": [0.43, 1.12, 1.7, 3.7, 5.2], "bonds_at_the_saddle": "Ti–C 2.66 Å", "log10_prefactor": 13.6}, {"step": "cyclo[CCHCHCHCH]* → cyclo[CCCHCHCH]* + H*", "rev-vdW-DF2": [-0.4, 0.26, 11.3, 11.6, 11.8], "r²SCAN+rVV10": [-0.45, 0.28, 11.0, 11.4, 11.7], "optB88-vdW": [-0.4, 0.26, 11.3, 11.6, 11.9], "RPBE": [-0.39, 0.07, 13.0, 13.1, 13.1], "bonds_at_the_saddle": "C–H 1.54 Å", "log10_prefactor": 13.9}, {"step": "cyclo[CCCHCHCH]* → CCHCHCHC*", "rev-vdW-DF2": [0.38, 1.5, -1.7, 1.1, 3.0], "r²SCAN+rVV10": [0.32, 1.6, -2.7, 0.2, 2.3], "optB88-vdW": [0.31, 1.4, -0.6, 2.0, 3.8], "RPBE": [0.23, 1.25, 1.0, 3.3, 4.9], "bonds_at_the_saddle": "C–C 1.97 Å", "log10_prefactor": 14.3}, {"step": "CCHCHCHC* → CHCHCHC* + C*", "rev-vdW-DF2": [-0.29, 1.02, 2.1, 4.0, 5.4], "r²SCAN+rVV10": [-0.24, 1.11, 1.2, 3.2, 4.7], "optB88-vdW": [-0.28, 0.94, 3.0, 4.7, 6.0], "RPBE": [0.06, 1.01, 2.2, 4.1, 5.4], "bonds_at_the_saddle": "C–C 2.16 Å", "log10_prefactor": 13.0}, {"step": "CHCHCHC* → CCHCHC* + H*", "rev-vdW-DF2": [0.05, 0.71, 7.0, 8.0, 8.8], "r²SCAN+rVV10": [-0.16, 0.75, 6.5, 7.7, 8.5], "optB88-vdW": [0.01, 0.76, 6.4, 7.5, 8.4], "RPBE": [-0.06, 0.76, 6.4, 7.6, 8.4], "bonds_at_the_saddle": "C–H 1.63 Å", "log10_prefactor": 14.3}, {"step": "CCHCHC* → CHCHC* + C*", "rev-vdW-DF2": [-0.46, 1.37, -1.1, 1.4, 3.2], "r²SCAN+rVV10": [-0.46, 1.48, -2.2, 0.5, 2.4], "optB88-vdW": [-0.51, 1.33, -0.6, 1.8, 3.5], "RPBE": [-0.29, 1.39, -1.3, 1.2, 3.0], "bonds_at_the_saddle": "C–C 2.14 Å", "log10_prefactor": 13.5}, {"step": "CHCHC* → CHCC* + H*", "rev-vdW-DF2": [0.44, 1.53, -1.4, 1.2, 3.0], "r²SCAN+rVV10": [0.39, 1.6, -2.2, 0.5, 2.4], "optB88-vdW": [0.44, 1.59, -2.0, 0.7, 2.6], "RPBE": [0.52, 1.63, -2.5, 0.3, 2.2], "bonds_at_the_saddle": "C–H 1.34 Å", "log10_prefactor": 14.6}, {"step": "CH3* → CH2* + H*", "times": "2", "rev-vdW-DF2": [0.42, 0.92, 4.4, 5.9, 6.9], "r²SCAN+rVV10": [0.42, 1.0, 3.5, 5.1, 6.3], "optB88-vdW": [0.41, 0.94, 4.1, 5.7, 6.7], "RPBE": [0.51, 1.01, 3.4, 5.1, 6.2], "bonds_at_the_saddle": "C–H 1.79 Å", "log10_prefactor": 13.9}, {"step": "CH2* → CH* + H*", "times": "2", "rev-vdW-DF2": [-0.33, 0.75, 6.2, 7.3, 8.2], "r²SCAN+rVV10": [-0.45, 0.84, 5.2, 6.6, 7.5], "optB88-vdW": [-0.29, 0.82, 5.4, 6.8, 7.7], "RPBE": [-0.23, 0.87, 4.9, 6.3, 7.3], "bonds_at_the_saddle": "C–H 1.64 Å", "log10_prefactor": 14.0}, {"step": "2 C* → C2*", "times": "18", "rev-vdW-DF2": [0.84, 1.72, -5.1, -1.9, 0.3], "r²SCAN+rVV10": [0.97, 1.95, -7.5, -3.9, -1.4], "optB88-vdW": [0.97, 1.79, -5.8, -2.5, -0.2], "RPBE": [0.67, 1.69, -4.8, -1.6, 0.5], "bonds_at_the_saddle": "C–C 1.94 Å", "log10_prefactor": 13.2}, {"step": "C2* + H* → CHC*", "times": "8", "rev-vdW-DF2": [-0.37, 0.89, 4.1, 5.8, 6.9], "r²SCAN+rVV10": [-0.26, 1.03, 2.7, 4.5, 5.9], "optB88-vdW": [-0.4, 0.88, 4.2, 5.8, 6.9], "RPBE": [-0.35, 0.99, 3.0, 4.9, 6.1], "bonds_at_the_saddle": "C–H 1.50 Å", "log10_prefactor": 13.6}, {"step": "CHC* → CH* + C*", "times": "8", "rev-vdW-DF2": [-0.67, 0.79, 4.9, 6.3, 7.3], "r²SCAN+rVV10": [-0.9, 0.72, 5.7, 7.0, 7.9], "optB88-vdW": [-0.71, 0.8, 4.8, 6.2, 7.2], "RPBE": [-0.62, 0.78, 5.0, 6.4, 7.4], "bonds_at_the_saddle": "C–C 1.98 Å", "log10_prefactor": 13.3}, {"step": "C2* + CH* → CHCC*", "times": "10", "rev-vdW-DF2": [-0.15, 1.34, -1.1, 1.4, 3.2], "r²SCAN+rVV10": [-0.05, 1.63, -4.2, -1.2, 1.0], "optB88-vdW": [-0.21, 1.31, -0.7, 1.7, 3.4], "RPBE": [-0.09, 1.5, -2.8, 0.0, 1.9], "bonds_at_the_saddle": "C–C 2.12 Å", "log10_prefactor": 13.2}]}, {"dose": "SiH4", "sum": "Ti(Cp)* + 11 CHCC* + 2 SiH4(g) → TiSi2(s) + 6 C2H4(g) + 26 C*", "steps": [{"step": "Ti(Cp)* → Ti(cyclo[CCHCHCHCH])* + H*", "rev-vdW-DF2": [0.31, 2.03, -7.3, -3.8, -1.4], "r²SCAN+rVV10": [0.26, 2.1, -8.0, -4.4, -1.9], "optB88-vdW": [0.38, 2.15, -8.5, -4.8, -2.2], "RPBE": [0.7, 2.28, -10.0, -6.1, -3.3], "bonds_at_the_saddle": "C–H 1.65 Å", "log10_prefactor": 14.0}, {"step": "Ti(cyclo[CCHCHCHCH])* → Ti* + cyclo[CCHCHCHCH]*", "rev-vdW-DF2": [1.42, 2.31, -10.9, -6.7, -3.7], "r²SCAN+rVV10": [1.44, 2.4, -11.9, -7.4, -4.3], "optB88-vdW": [1.49, 2.24, -10.2, -6.1, -3.2], "RPBE": [1.65, 2.0, -7.6, -4.0, -1.4], "bonds_at_the_saddle": "Ti–C 3.13 Å", "log10_prefactor": 13.6}, {"step": "cyclo[CCHCHCHCH]* → cyclo[CCCHCHCH]* + H*", "values": "as above"}, {"step": "cyclo[CCCHCHCH]* → CCHCHCHC*", "values": "as above"}, {"step": "CCHCHCHC* → CHCHCHC* + C*", "values": "as above"}, {"step": "CHCHCHC* → CCHCHC* + H*", "values": "as above"}, {"step": "CCHCHC* → CHCHC* + C*", "values": "as above"}, {"step": "CHCHC* → CHCC* + H*", "values": "as above"}, {"step": "CHCC* → C2* + CH*", "times": "12", "rev-vdW-DF2": [0.15, 1.49, -2.3, 0.4, 2.2], "r²SCAN+rVV10": [0.05, 1.68, -4.3, -1.3, 0.8], "optB88-vdW": [0.21, 1.51, -2.5, 0.2, 2.1], "RPBE": [0.09, 1.6, -3.4, -0.6, 1.4], "bonds_at_the_saddle": "C–C 2.12 Å", "log10_prefactor": 13.5}, {"step": "SiH4(g) → SiH4*", "times": "2", "rev-vdW-DF2": [-0.22, 0.0, 5.0, 4.8, 4.7], "r²SCAN+rVV10": [-0.21, 0.0, 4.9, 4.8, 4.7], "optB88-vdW": [-0.21, 0.0, 4.9, 4.7, 4.6], "RPBE": [0.32, 0.32, -0.7, 0.1, 0.7]}, {"step": "SiH4* → SiH3* + H*", "times": "2", "rev-vdW-DF2": [-1.15, 0.08, 12.1, 12.1, 12.1], "r²SCAN+rVV10": [-1.35, 0.06, 12.3, 12.3, 12.3], "optB88-vdW": [-1.08, 0.15, 11.4, 11.5, 11.6], "RPBE": [-1.04, 0.13, 11.5, 11.7, 11.8], "bonds_at_the_saddle": "Si–H 1.80 Å", "log10_prefactor": 12.8}, {"step": "SiH3* → SiH2* + H*", "times": "2", "rev-vdW-DF2": [-0.03, 0.55, 7.9, 8.8, 9.4], "r²SCAN+rVV10": [-0.17, 0.63, 7.0, 8.1, 8.9], "optB88-vdW": [0.05, 0.58, 7.6, 8.6, 9.2], "RPBE": [0.04, 0.59, 7.4, 8.4, 9.1], "bonds_at_the_saddle": "Si–H 2.31 Å", "log10_prefactor": 13.6}, {"step": "SiH2* → SiH* + H*", "times": "2", "rev-vdW-DF2": [-0.49, 0.2, 11.7, 12.0, 12.3], "r²SCAN+rVV10": [-0.51, 0.33, 10.4, 10.9, 11.3], "optB88-vdW": [-0.42, 0.29, 10.8, 11.3, 11.6], "RPBE": [-0.53, 0.17, 12.0, 12.3, 12.5], "bonds_at_the_saddle": "Si–H 2.15 Å", "log10_prefactor": 13.8}, {"step": "SiH* → Si* + H*", "times": "2", "rev-vdW-DF2": [0.02, 0.42, 8.8, 9.5, 10.0], "r²SCAN+rVV10": [-0.03, 0.46, 8.4, 9.2, 9.7], "optB88-vdW": [-0.03, 0.39, 9.2, 9.8, 10.2], "RPBE": [0.08, 0.49, 8.1, 8.9, 9.5], "bonds_at_the_saddle": "Si–H 2.14 Å", "log10_prefactor": 13.2}, {"step": "Ti* → Ti(s)", "reaction_energy_eV": {"rev-vdW-DF2": 0.47, "r²SCAN+rVV10": 0.6, "optB88-vdW": 0.43, "RPBE": 0.49}}, {"step": "1/2 Ti(s) + Si* → 1/2 TiSi2(s)", "times": "2", "reaction_energy_eV": {"rev-vdW-DF2": -0.81, "r²SCAN+rVV10": -0.82, "optB88-vdW": -0.71, "RPBE": -0.78}}, {"step": "C2* → 2 C*", "times": "18", "rev-vdW-DF2": [-0.84, 0.88, 4.4, 6.0, 7.1], "r²SCAN+rVV10": [-0.97, 0.98, 3.3, 5.1, 6.4], "optB88-vdW": [-0.97, 0.83, 4.9, 6.4, 7.5], "RPBE": [-0.67, 1.02, 2.9, 4.7, 6.0], "bonds_at_the_saddle": "C–C 1.94 Å", "log10_prefactor": 13.7}, {"step": "CH* + C* → CHC*", "times": "12", "rev-vdW-DF2": [0.67, 1.46, -2.6, 0.1, 2.0], "r²SCAN+rVV10": [0.9, 1.62, -4.4, -1.4, 0.7], "optB88-vdW": [0.71, 1.52, -3.3, -0.5, 1.5], "RPBE": [0.62, 1.4, -2.0, 0.6, 2.4], "bonds_at_the_saddle": "C–C 1.98 Å", "log10_prefactor": 12.9}, {"step": "CHC* → C2* + H*", "times": "6", "rev-vdW-DF2": [0.37, 1.25, 1.1, 3.2, 4.7], "r²SCAN+rVV10": [0.26, 1.29, 0.8, 2.9, 4.5], "optB88-vdW": [0.4, 1.29, 0.8, 2.9, 4.5], "RPBE": [0.35, 1.34, 0.1, 2.4, 4.0], "bonds_at_the_saddle": "C–H 1.50 Å", "log10_prefactor": 14.2}, {"step": "CHC* + H* → C2H2*", "times": "6", "rev-vdW-DF2": [-0.1, 0.41, 8.8, 9.5, 10.0], "r²SCAN+rVV10": [-0.15, 0.45, 8.3, 9.1, 9.7], "optB88-vdW": [-0.12, 0.44, 8.4, 9.2, 9.7], "RPBE": [-0.25, 0.41, 8.7, 9.5, 10.0], "bonds_at_the_saddle": "C–H 1.56 Å", "log10_prefactor": 13.1}, {"step": "C2H2* + H* → CH2CH*", "times": "6", "rev-vdW-DF2": [-0.15, 0.59, 7.4, 8.4, 9.1], "r²SCAN+rVV10": [-0.08, 0.7, 6.2, 7.4, 8.3], "optB88-vdW": [-0.19, 0.65, 6.8, 7.9, 8.7], "RPBE": [-0.23, 0.67, 6.5, 7.7, 8.5], "bonds_at_the_saddle": "C–H 1.62 Å", "log10_prefactor": 13.6}, {"step": "CH2CH* + H* → C2H4*", "times": "6", "rev-vdW-DF2": [0.06, 0.88, 4.0, 5.6, 6.6], "r²SCAN+rVV10": [0.03, 0.93, 3.5, 5.1, 6.2], "optB88-vdW": [0.07, 0.98, 3.0, 4.7, 5.9], "RPBE": [-0.07, 0.98, 3.0, 4.7, 5.9], "bonds_at_the_saddle": "C–H 1.60 Å", "log10_prefactor": 13.3}, {"step": "C2H4* → C2H4(g)", "times": "6", "rev-vdW-DF2": [1.18, 1.18, 4.8, 6.9, 8.3], "r²SCAN+rVV10": [1.41, 1.41, 2.4, 4.9, 6.6], "optB88-vdW": [1.13, 1.13, 5.4, 7.4, 8.7], "RPBE": [0.52, 0.52, 11.9, 12.7, 13.1], "log10_prefactor": 17.3}]}]}, "competing_reactions": {"fastest_steps_of_each_reactant_and_ligand": {"Ti(CH3)2Cp2*": [{"step": "Ti(CH3)2Cp2* → Ti(CH3)Cp2* + CH3*", "values": "as above"}, {"step": "Ti(CH3)2Cp2* → Ti(CH3)2Cp2(g)", "rev-vdW-DF2": [1.26, 1.26, 5.5, 7.7, 9.2], "r²SCAN+rVV10": [1.41, 1.41, 3.9, 6.3, 8.0], "optB88-vdW": [1.31, 1.31, 5.0, 7.3, 8.8], "RPBE": [0.0, 0.0, 13.0, 13.1, 13.1], "log10_prefactor": 18.8}, {"step": "Ti(CH3)2Cp2* → Ti(CH2)(CH3)Cp2* + H*", "rev-vdW-DF2": [-0.45, 1.24, 1.4, 3.4, 4.8], "r²SCAN+rVV10": [-0.49, 1.32, 0.5, 2.6, 4.2], "optB88-vdW": [-0.46, 1.29, 0.8, 2.9, 4.4], "RPBE": [-0.16, 1.49, -1.3, 1.1, 2.9], "bonds_at_the_saddle": "C–H 1.62 Å", "log10_prefactor": 14.3}], "SiH4*": [{"step": "SiH4* → SiH4(g)", "rev-vdW-DF2": [0.22, 0.22, 13.0, 13.1, 13.1], "r²SCAN+rVV10": [0.21, 0.21, 13.0, 13.1, 13.1], "optB88-vdW": [0.21, 0.21, 13.0, 13.1, 13.1], "RPBE": [-0.32, 0.0, 13.0, 13.1, 13.1], "log10_prefactor": 15.0}, {"step": "SiH4* → SiH3* + H*", "values": "as above"}], "CH3*": [{"step": "CH3* → CH2* + H*", "values": "as above"}, {"step": "CH3* → CH3(g)", "rev-vdW-DF2": [2.7, 2.7, -11.0, -6.2, -2.9], "r²SCAN+rVV10": [2.68, 2.68, -10.7, -6.0, -2.7], "optB88-vdW": [2.64, 2.64, -10.3, -5.7, -2.4], "RPBE": [2.16, 2.16, -5.2, -1.4, 1.2], "log10_prefactor": 17.6}], "(Cp)*": [{"step": "(Cp)* → cyclo[CCHCHCHCH]* + H*", "rev-vdW-DF2": [-0.24, 0.86, 5.6, 7.0, 7.9], "r²SCAN+rVV10": [-0.32, 0.94, 4.7, 6.2, 7.3], "optB88-vdW": [-0.09, 0.89, 5.3, 6.7, 7.7], "RPBE": [0.19, 0.8, 6.3, 7.5, 8.4], "bonds_at_the_saddle": "C–H 1.65 Å", "log10_prefactor": 14.5}, {"step": "(Cp)* → CHCHCHCHCH*", "rev-vdW-DF2": [-0.21, 0.87, 4.2, 5.6, 6.6], "r²SCAN+rVV10": [-0.2, 0.88, 4.1, 5.5, 6.5], "optB88-vdW": [-0.12, 0.97, 3.1, 4.7, 5.9], "RPBE": [0.16, 1.16, 1.1, 3.1, 4.4], "bonds_at_the_saddle": "C–C 2.21 Å", "log10_prefactor": 13.3}]}, "the_precursor_alone": {"about": "One dose and purge of the precursor on the clean face at 400 °C, in rev-vdW-DF2's simulation.", "gases_given_off_less_taken_up_per_nm2": {"H2(g)": 3.4, "Ti(CH3)2Cp2(g)": -0.66}, "left_on_each_nm2": {"Si*": 3.8, "C*": 2.3, "CHCC*": 0.72, "Ti(Cp)*": 0.49, "Ti(cyclo[CCHCHCHCH])*": 0.18, "C2*": 0.088}, "one_of_its_routes": "Ti(CH3)2Cp2(g) → Ti(Cp)* + CHCC* + 5 H2(g) + 4 C*", "steps": [{"step": "Ti(CH3)2Cp2(g) → Ti(CH3)2Cp2*", "values": "as above"}, {"step": "Ti(CH3)2Cp2* → Ti(CH3)Cp2* + CH3*", "values": "as above"}, {"step": "Ti(CH3)Cp2* → TiCp2* + CH3*", "values": "as above"}, {"step": "TiCp2* → Ti(cyclo[CCHCHCHCH])(Cp)* + H*", "values": "as above"}, {"step": "Ti(cyclo[CCHCHCHCH])(Cp)* → Ti(Cp)* + cyclo[CCHCHCHCH]*", "values": "as above"}, {"step": "cyclo[CCHCHCHCH]* → cyclo[CCCHCHCH]* + H*", "values": "as above"}, {"step": "cyclo[CCCHCHCH]* → CCHCHCHC*", "values": "as above"}, {"step": "CCHCHCHC* → CHCHCHC* + C*", "values": "as above"}, {"step": "CHCHCHC* → CCHCHC* + H*", "values": "as above"}, {"step": "CCHCHC* → CHCHC* + C*", "values": "as above"}, {"step": "CHCHC* → CHCC* + H*", "values": "as above"}, {"step": "CH3* → CH2* + H*", "times": "2", "values": "as above"}, {"step": "CH2* → CH* + H*", "times": "2", "values": "as above"}, {"step": "CH* → C* + H*", "times": "2", "rev-vdW-DF2": [0.19, 1.5, -1.5, 1.1, 2.9], "r²SCAN+rVV10": [0.19, 1.67, -3.3, -0.5, 1.6], "optB88-vdW": [0.15, 1.51, -1.6, 1.0, 2.8], "RPBE": [0.3, 1.57, -2.3, 0.4, 2.3], "bonds_at_the_saddle": "C–H 1.61 Å", "log10_prefactor": 14.2}, {"step": "2 H* → H2*", "times": "5", "note": "Its top is the highest of several saddles.", "rev-vdW-DF2": [0.77, 0.95, 3.6, 5.5, 6.8], "r²SCAN+rVV10": [0.99, 1.16, 1.5, 3.7, 5.3], "optB88-vdW": [0.72, 0.92, 4.0, 5.9, 7.1], "RPBE": [0.57, 0.84, 4.9, 6.5, 7.7], "bonds_at_the_saddle": "H–H 0.77 Å", "log10_prefactor": 13.9}, {"step": "H2* → H2(g)", "times": "5", "rev-vdW-DF2": [0.05, 0.05, 11.1, 11.0, 11.0], "r²SCAN+rVV10": [0.04, 0.04, 11.2, 11.1, 11.0], "optB88-vdW": [0.06, 0.06, 11.0, 10.9, 10.9], "RPBE": [-0.01, 0.0, 11.7, 11.5, 11.4], "log10_prefactor": 11.5}]}, "by_thermodynamics": {"about": "Each reactant's most favourable overall reaction by itself or with the film, whatever its rate, among the calculated solids and this network's gases, by rev-vdW-DF2's free energy at 300 °C.", "Ti(CH3)2Cp2": {"reaction": "11/3 TiSi2(s) + Ti(CH3)2Cp2(g) → 22/3 SiC(s) + 14/3 TiC(s) + 8 H2(g)", "electronic energy, and free energy at 200, 300 and 400 °C with each gas at 1 bar, in eV": {"rev-vdW-DF2": [-6.19, -11.1, -11.76, -12.43], "r²SCAN+rVV10": [-6.89, -11.8, -12.46, -13.13], "optB88-vdW": [-7.34, -12.25, -12.91, -13.58], "RPBE": [-2.27, -7.18, -7.84, -8.51]}, "agreement": "The functionals agree on the sign at 300 °C, where they differ by up to 5.07 eV, or 45% of its mean size."}, "SiH4": {"reaction": "SiH4(g) → Si(s) + 2 H2(g)", "electronic energy, and free energy at 200, 300 and 400 °C with each gas at 1 bar, in eV": {"rev-vdW-DF2": [-0.24, -0.74, -0.84, -0.94], "r²SCAN+rVV10": [-0.18, -0.69, -0.78, -0.88], "optB88-vdW": [-0.2, -0.7, -0.8, -0.9], "RPBE": [0.0, -0.51, -0.6, -0.7]}, "agreement": "The functionals agree on the sign at 300 °C, where they differ by up to 0.24 eV, or 32% of its mean size."}}, "decomposition_in_the_gas": {"method": "Single points in Gaussian bases in our DFT code, on PBE0-D3(BJ) structures, for the single steps that a search with the learned potential OrbMol-v2 found likeliest. Saddles have transition-state theory's rates, and bonds that break without one a ceiling, from rejoining at every collision. The rates are for 10 Pa of the vapour in 100 Pa of N2, and are forward ones alone, so less is lost where the products rejoin. Surfaces, chains and routes of several steps aren't counted, and can be far faster. Against 5 measured rates of silanes' and aluminium alkyls' eliminations at high pressure, the rates were off by a mean factor of 18.1 in ωB97M-V, 19.8 in PBE0-D3(BJ) and 86.0 in r²SCAN-D4. As free-energy barriers, in ωB97M-V, 8 differences between them of over 0.2 eV (0.68 on average) were 29% off, and 100% had the right sign. So ωB97M-V missed our pass mark (tenfold, with differences under 50% off and 85% right in sign). No transition metal's rate was checked, nor the slowing at low pressure. These rates aren't in the simulation.", "Ti(CH3)2Cp2": {"fastest_at_400_°C": "Ti(CH3)2Cp2 → Ti(CH3)Cp2 + CH3", "log10 of a ceiling on the calculated channels' forward rate per second at 200, 300 and 400 °C": {"ωB97M-V": [1.0, 4.1, 6.0], "PBE0-D3(BJ)": [1.0, 4.1, 6.0], "r²SCAN-D4": [0.5, 3.6, 5.8], "ωB97M(2)": [-0.6, 2.1, 4.5], "CCSD(T)": [-0.4, 2.2, 4.4]}}, "SiH4": {"fastest_at_400_°C": "SiH4 → SiH2 + H2", "doubts": ["This molecule is one of the check's. At 837 °C and high pressure, ωB97M-V's rate for single molecules is 7.4 times too slow."], "log10 of the calculated channels' forward rate per second at 200, 300 and 400 °C": {"ωB97M-V": [-13.9, -9.4, -6.3], "PBE0-D3(BJ)": [-14.8, -10.2, -6.9], "r²SCAN-D4": [-15.2, -10.5, -7.2], "ωB97M(2)": [-14.9, -10.2, -7.0], "CCSD(T)": [-14.4, -9.8, -6.7]}}}}, "simulated_growth": {"about": "Simulated every 25 °C. Growth is the metal's atoms a nm² in the last cycle, and counts from 0.15. It's unlimited, as in chemical vapour deposition, if it's over 30 or if a dose of the precursor by itself still deposits over a quarter as much after 200 to 1,900 s of it, on the shared steps, which lack any traps or routes that this cycle's add. That deposit may then still be changing, by tenfold or more. What one reactant deposits otherwise is named at about that share, and etching is a net loss of the metal. Such rates assume an endless supply of gas. Self-limited growth needn't be saturated, since the cycle may clear the residues that stop a reactant by itself. A window is where growth is self-limited, the metal's share of the deposit is within 9 at.% of the film's, the precursor doesn't go on depositing with its residues, and no foreign solid is named. One is named only if it's favoured at the end of every dose (in unlimited growth, of the precursor's), among the elements and the incomplete set of compounds, nearly all binary, that were calculated. The face also has to hold over one atom a nm² of each of its foreign elements, even if only in whole ligands, so a solid may be favoured within a window too. Of several, the one that gains most for each of its atoms is named, though another may be more stable. All four functionals put every checked deposition from a halide, a carbonyl or RuO4 too far uphill, by about half of its enthalpy's mean size, so a lack of growth, or etching, may be false even where they agree.", "doubt": "The precursor's carbon has no sink in the model's main runs, so any that stays shuts the face, and limits the growth by assumption. A lack of deposition by the precursor alone, or a window's upper end, is therefore no sign that it's stable. In the other limit, if its carbon can also become graphite with no barrier, which may be too easy, the precursor alone first goes on depositing at 500 °C in rev-vdW-DF2. Only bare C atoms and chains become graphite, so any other fragments can jam the face, and delay that by over 100 K.", "rev-vdW-DF2": {"outcomes": {"50 to 650 °C": "no growth of TiSi2, with solid SiC favoured"}, "°C": [100, 150, 200, 250, 300, 350, 400], "Ti in a cycle": [0, 0, 0, 0, 0, 0, 0], "Si in a cycle": [0, 0, 0, 0, 0, 0, 0], "Ti from the precursor alone, with no sink for its carbon": [0, 0, 0, 0, 0, 0, 0], "Ti from the precursor alone, if its residues can form solids, and its carbon graphite, with no barrier": [0, 0, 0, 0, 0, 0, 0], "C left in broken ligands by its first dose": [8.0, 7.7, 7.4, 7.1, 6.7, 5.4, 5.5], "at_400_°C_where_the_cycles_give_no_growth": {"left_on_each_nm2": {"Si*": 15, "C*": 2.0, "CHCC*": 1.3, "Ti(cyclo[CCHCHCHCH])*": 0.48}, "most_limiting_step": "None was confirmed. Making Ti(cyclo[CCHCHCHCH])* → Ti* + cyclo[CCHCHCHCH]* ten times faster both ways raises the growth a few cycles later from 0.0021 to 0.016, the most of 1 tried that pile up no residue, but that gain fades. Over the last 20 of 200 more cycles the mean growth is 0.00052 with that haste, and 0.0013 without. No other step was followed so long."}}, "r²SCAN+rVV10": {"outcomes": {"50 to 650 °C": "no growth of TiSi2, with solid SiC favoured"}, "°C": [100, 150, 200, 250, 300, 350, 400], "Ti in a cycle": [0, 0, 0, 0, 0, 0, 0], "Si in a cycle": [0, 0, 0, 0, 0, 0, 0], "Ti from the precursor alone, with no sink for its carbon": [0, 0, 0, 0, 0, 0, 0], "Ti from the precursor alone, if its residues can form solids, and its carbon graphite, with no barrier": [0, 0, 0, 0, 0, 0, 0], "C left in broken ligands by its first dose": [8.5, 8.1, 7.7, 7.4, 6.9, 5.8, 5.3], "at_400_°C_where_the_cycles_give_no_growth": {"left_on_each_nm2": {"Si*": 15, "C*": 1.9, "CHCC*": 1.1, "Ti(cyclo[CCHCHCHCH])*": 0.71}, "most_limiting_step": "The face is still slowly filling with C, of which the doses remove less than they bring."}}, "optB88-vdW": {"outcomes": {"50 to 650 °C": "no growth of TiSi2, with solid SiC favoured"}, "°C": [100, 150, 200, 250, 300, 350, 400], "Ti in a cycle": [0, 0, 0, 0, 0, 0, 0], "Si in a cycle": [0, 0, 0, 0, 0, 0, 0.0059], "Ti from the precursor alone, with no sink for its carbon": [0, 0, 0, 0, 0, 0, 0], "Ti from the precursor alone, if its residues can form solids, and its carbon graphite, with no barrier": [0, 0, 0, 0, 0, 0, 0.0095], "C left in broken ligands by its first dose": [8.3, 8.1, 7.8, 7.2, 6.2, 4.9, 4.7], "at_400_°C_where_the_cycles_give_no_growth": {"left_on_each_nm2": {"Si*": 15, "C*": 2.2, "CHCC*": 1.6, "C2*": 0.23}, "most_limiting_step": "None was confirmed. Making Ti(cyclo[CCHCHCHCH])* → Ti* + cyclo[CCHCHCHCH]* ten times faster both ways raises the growth a few cycles later from 0.0027 to 0.01, the most of 1 tried that pile up no residue, but that gain fades. Over the last 20 of 200 more cycles the mean growth is 0.00047 with that haste, and 0.00066 without. No other step was followed so long."}}, "RPBE": {"outcomes": {"50 to 650 °C": "no growth of TiSi2"}, "°C": [100, 150, 200, 250, 300, 350, 400], "Ti in a cycle": [0, 0, 0, 0, 0, 0, 0], "Si in a cycle": [0, 0, 0, 0, 0.017, 0, 0], "Ti from the precursor alone, with no sink for its carbon": [0, 0, 0, 0, 0, 0, 0], "Ti from the precursor alone, if its residues can form solids, and its carbon graphite, with no barrier": [0, 0, 0, 0, 0, 0, 0], "still_changing_in_the_last_cycle": "325 °C", "C left in broken ligands by its first dose": [0, 0, 0, 0, 0, 0, 0], "at_400_°C_where_the_cycles_give_no_growth": {"left_on_each_nm2": {"Si*": 9.9}, "most_limiting_step": "Ti(CH3)2Cp2* → Ti(CH3)Cp2* + CH3*, in the dose and purge of Ti(CH3)2Cp2. Its barrier on the bare face is 0.70 eV. Made ten times faster both ways, it raises the growth a few cycles later from 9.4e-08 to 2.7e-07, the most of 24 tried that pile up no residue. Over the last 20 of 200 more cycles the mean growth is 9.7e-07 with that haste, and 9.7e-08 without."}}, "rev-vdW-DF2, if every adsorbate crowds every other": {"50 to 100 °C": "no growth of TiSi2, with solid SiC favoured", "125 to 200 °C": "no growth of TiSi2, with solid C favoured", "225 to 400 °C": "no growth of TiSi2, with solid SiC favoured", "425 to 650 °C": "no growth of TiSi2"}}, "one_simulated_cycle": {"about": "Cycle 100 of rev-vdW-DF2's simulation at 400 °C, on each nm². Only the largest amounts are given.", "doses": [{"dose": "Ti(CH3)2Cp2", "gases_given_off_less_taken_up": {}, "left_after_its_purge": {"Si*": 15, "C*": 2.0, "CHCC*": 1.3, "Ti(cyclo[CCHCHCHCH])*": 0.48, "C2*": 0.28}, "change_in_solids": {}}, {"dose": "SiH4", "gases_given_off_less_taken_up": {"H2(g)": 0.01}, "left_after_its_purge": {"Si*": 15, "C*": 2.0, "CHCC*": 1.3, "Ti(cyclo[CCHCHCHCH])*": 0.48, "C2*": 0.27}, "change_in_solids": {}}], "atoms_still_piling_up_in_each_cycle": {"C": 0.008}}, "simulated_window_up_to_400_°C": {"rev-vdW-DF2": "none", "r²SCAN+rVV10": "none", "optB88-vdW": "none", "RPBE": "none", "agreement": "No functional has one.", "rev-vdW-DF2, if every adsorbate crowds every other": "none"}}